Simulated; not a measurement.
{"formula": "Fr2LiYBr6", "space_group": "Fm-3m", "property": "spin–orbit splittings at the band edges", "method": {"name": "r²SCAN with spin–orbit coupling", "program": "dft", "known_error": "In our tests on 11 semiconductors with no atom heavier than tellurium, r²SCAN's split-off energies were typically 5% under the measured ones (in Carrier and Wei, arXiv:cond-mat/0403409), while its gaps are usually too narrow, and its spin splittings have had only one test against measurement (Sakano et al., arXiv:1205.3005)."}, "notes": ["The bands, and so the gap, were made self-consistent with spin–orbit coupling, with no atom moved.", "The crystal has an inversion, which with time reversal keeps every level twofold, so no band's spins are split.", "The remaining notes are on the crystal's structure and ground state.", "Nearly all the compounds of Fr from which the hull is built are copies of like elements' compounds, so a missing competing phase is likelier than usual.", "The gap of a halide in r²SCAN+rVV10 is typically 25 to 35% too narrow, by our tests.", "With spin–orbit coupling a gap in r²SCAN+rVV10 is usually too narrow, so it needn't be nearer the real one than the gap without."], "structure": {"cell": {"a": 11.024}, "sites": [["Fr", "8c", 0.25, 0.25, 0.25], ["Li", "4a", 0, 0, 0], ["Y", "4b", 0.5, 0.5, 0.5], ["Br", "24e", 0.248, 0, 0]], "relaxed_in": "r²SCAN+rVV10", "starting_structure": "a guess, made by putting other elements into another crystal's structure, with its cell estimated from like compounds, by learned potentials and a fit to DFT's volumes"}, "values": {"r²SCAN_gap_without_the_coupling_eV": 4.57, "r²SCAN_gap_with_the_coupling_eV": 4.46, "valence_top_at": "Γ", "conduction_bottom_at": "Γ", "valence_spin_splitting_meV": 0, "valence_spin_splitting_coefficient_α_eV_Å": 0, "conduction_split_off_energy_eV": 0.059, "conduction_spin_splitting_meV": 0, "conduction_spin_splitting_coefficient_α_eV_Å": 0}, "ground_state": {"method": "r²SCAN+rVV10", "program": "dft", "energy_above_hull_meV_per_atom": 0, "magnetic_order": "none"}, "notes_on_the_results": {"notes": ["Without the coupling, the valence edge at Γ is a threefold level. With it, the second pair of levels there lies under 1 meV lower than the first, and the third 85 meV lower. The closest fit to one threefold level has a split-off energy of 85 meV. That doesn't count as a value, since without the coupling another level lies only 210 meV beyond it, and may be among those pairs.", "Without the coupling, the conduction edge at Γ is a threefold level. With it, the edge there is fourfold, counting spins, and a twofold level lies 59 meV higher, which is the split-off energy."]}, "run_times": {"this_property": ["r²SCAN single point, 2 runs (10 atoms): 7 s (3×3×3 k-mesh) and 10 s (5×5×5 k-mesh) on 4 vCPUs (Intel Xeon).", "r²SCAN single point with band energies, 2 runs (10 atoms, 3×3×3 k-mesh): 8 s (bands at 2 k-points) and 16 s (bands at 20 k-points) on 4 vCPUs (Intel Xeon).", "r²SCAN+SOC single point with band energies (10 atoms, 3×3×3 k-mesh, with a search for the band edges over many further k-points): 64 s on 16 vCPUs (Intel Xeon).", "Together these used 20 vCPU-minutes."]}}